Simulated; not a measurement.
{"formula": "Bi2ZnB2O7", "space_group": "Pba2", "property": "electronic permittivity and Born charges", "method": {"name": "HSE06 perturbation theory, with the ions held, on the structure from r²SCAN", "program": "dft", "known_error": "In our tests of HSE06 on 19 crystals without moments, the electronic permittivity was typically 2% from the measured one, and at worst 35% too low."}, "notes": ["The indices and the reflectance, at normal incidence, hold well below the gap and above the vibrations, and the polarisability is by Clausius and Mossotti's relation. A single permittivity is a mean over directions, and the single index and the reflectance follow from the mean electronic permittivity. The principal indices are listed lowest first, and the birefringence is their spread.", "Tensors have x along a and y in the plane of a and b, and a Born tensor is that of the atom at its site's listed position, with a row for each direction of the field. An element's sites are numbered in the structure's order.", "The structure's stability wasn't tested in HSE06.", "The values leave out spin–orbit coupling.", "The remaining notes are on the crystal's structure and ground state.", "With spin–orbit coupling a gap in r²SCAN is usually too narrow, so it needn't be nearer the real one than the gap without."], "caution": "Some of these results are doubtful; see the notes after them.", "values": {"electronic_permittivity": 4.07, "refractive_index": 2.02, "principal_refractive_indices": [1.983, 2.017, 2.049], "birefringence": 0.066, "reflectance_below_the_gap": 0.114, "electronic_polarisability_Å3_per_formula_unit": 17.6, "electronic_permittivity_tensor": [[4.2, 0, 0], [0, 3.93, 0], [0, 0, 4.07]], "born_charges_e": [{"site": "Bi1", "mean": 4.09, "tensor": [[4.08, -0.79, 0.11], [-0.6, 4.5, 0.2], [0.18, 0.21, 3.7]]}, {"site": "Bi2", "mean": 4.35, "tensor": [[5.33, -0.02, -0.42], [-0.06, 3.75, 0.1], [-0.31, 0.34, 3.97]]}, {"site": "Zn", "mean": 2.25, "tensor": [[2.22, -0.01, -0.02], [0.02, 2.22, 0.05], [0, 0, 2.31]]}, {"site": "B1", "mean": 2.66, "tensor": [[2.09, 0.17, 0.11], [-0.13, 2.41, 0.25], [0.08, -0.07, 3.49]]}, {"site": "B2", "mean": 2.34, "tensor": [[2.48, -0.55, -0.35], [-0.3, 1.32, -1.05], [-0.14, -0.99, 3.21]]}, {"site": "O1", "mean": -2.1, "tensor": [[-2.87, 0.39, 0], [0.04, -1.39, 0], [0, 0, -2.04]]}, {"site": "O2", "mean": -2.35, "tensor": [[-1.83, -0.39, 0], [-0.7, -3.12, 0], [0, 0, -2.11]]}, {"site": "O3", "mean": -2.41, "tensor": [[-1.9, 0.69, -0.18], [0.35, -2.23, -0.52], [-0.26, -0.33, -3.11]]}, {"site": "O4", "mean": -2.14, "tensor": [[-2.08, 0.24, -0.03], [0.18, -2.0, -0.68], [-0.26, -0.72, -2.33]]}, {"site": "O5", "mean": -2.22, "tensor": [[-2.33, 0.28, 0.16], [-0.01, -2.0, -0.34], [0.22, -0.43, -2.33]]}, {"site": "O6", "mean": -2.27, "tensor": [[-2.28, 0.05, 0.49], [-0.1, -1.75, 0.84], [0.43, 0.76, -2.78]]}, {"site": "O7", "mean": -2.16, "tensor": [[-2.11, 0.27, -0.49], [0.15, -2.12, 0], [-0.65, 0, -2.26]]}, {"site": "O8", "mean": -2.27, "tensor": [[-3.15, 0.83, 0.19], [0.78, -1.85, 0.32], [0.28, 0.46, -1.81]]}]}, "structure": {"cell": {"a": 10.832, "b": 11.007, "c": 4.903}, "sites": [["Bi", "4c", 0.0155, 0.1873, 0], ["Bi", "4c", 0.1801, 0.5326, -0.0025], ["Zn", "4c", 0.241, 0.2597, 0.5087], ["B", "4c", 0.0151, 0.6271, 0.4552], ["B", "4c", 0.1158, 0.9801, 0.495], ["O", "2a", 0, 0, 0.6196], ["O", "2b", 0, 0.5, 0.3651], ["O", "4c", 0.0214, 0.6411, 0.751], ["O", "4c", 0.086, 0.298, 0.3315], ["O", "4c", 0.1306, 0.672, 0.3134], ["O", "4c", 0.1346, 0.0233, 0.2399], ["O", "4c", 0.198, 0.9157, 0.6429], ["O", "4c", 0.2, 0.175, 0.8421]], "relaxed_in": "r²SCAN", "starting_structure": "a measured one from the Crystallography Open Database"}, "ground_state": {"method": "r²SCAN", "program": "dft", "energy_above_hull_meV_per_atom": 0, "magnetic_order": "none"}, "notes_on_the_results": {"notes": ["Those differ slightly, which adds to the error of any difference between the runs, and can by itself fail a check.", "The field's k-mesh was a little too coarse. So HSE06's response is corrected by two thirds of the change that r²SCAN shows from that mesh to a converged one, since HSE06's electronic permittivity changed by about that share in our tests. Uncorrected, the mean electronic permittivity is 4.00.", "The remaining notes are on the crystal's structure and ground state.", "The ground state's band edges weren't searched for again with spin–orbit coupling, so its gap with that may be too wide.", "Without spin–orbit coupling, a wide gap in r²SCAN of an oxide of Bi is typically within about 10% of the measured edge of absorption."]}, "run_times": {"this_property": ["HSE06 single point (48 atoms, 4 k-points): 28 s on 16 vCPUs (AMD EPYC).", "HSE06 DFPT permittivity and Born charges with their ground state (48 atoms, 4 k-points): 15 min on 16 vCPUs (AMD EPYC).", "r²SCAN DFPT permittivity and Born charges with their ground state (48 atoms, 4 k-points): 1.9 min on 16 vCPUs (AMD EPYC).", "r²SCAN DFPT permittivity and Born charges with their ground state (48 atoms, 16 k-points, further k-points of its own for the field's response): 41 s on 16 vCPUs (AMD EPYC).", "Together these used 4.9 vCPU-hours."]}}